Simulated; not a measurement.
{"material": "amorphous Al₀.₉Sr₀.₁O₀.₈₈N₀.₃₈ on GaN", "family": "amorphous insulators on GaN and silicon carbide", "design": {"channel": "GaN", "host": "Al", "guest": "Sr", "share": 0.1, "nitrogen": 0.3}, "what": "one periodic stack of amorphous Al₀.₉Sr₀.₁O₀.₈₈N₀.₃₈ and GaN(0001), with two interfaces", "formula": "Al53Ga120Sr6H18N145O57", "method": "Quenched from the melt with the learned potential PET-MAD, and partly relaxed in r²SCAN with the channel's inner planes held. The barriers use this stack's line-up, HSE06 edges for the channel, and dielectric-dependent PBE0 edges for the vibrating glass. The channel is two mirrored halves, whose backs are capped with hydrogen and face each other across a gap.", "check_against_measurements": {"summary": "Barriers for holes were compared with 18 photoemission values from three groups, mostly of simple oxides on GaN. A change of insulator within one group's values was 0.63 eV off, against 1.03 eV for predicting no change, but among the metal oxides alone it was hardly better than predicting no change. Barriers for electrons failed the same check (1.6 eV off, no better than no change), and oxynitrides, the interface's own dipole and the other properties are unchecked.", "properties": {"barrier for holes": {"bar": "missed, with an error in a change of 0.63 eV, where 0.5 was allowed and predicting no change gives 1.03", "least_change_taken_as_resolved": "0.65 eV"}}, "failed": {"barrier for electrons": "an error in a change of 1.63 eV, against a bar of 0.50 and 1.60 for predicting no change"}}, "known_limit": "Against 12 measured cases on GaN and SiC, ten of this method's conduction edges were within about 0.8 eV, as often high as low. MgO's was about 3 eV too low, and that of an oxide of Al and Ti 1.5 eV too high. So a change in the barrier for electrons between insulators was no better than predicting none.", "caveats": ["By our own rule, a cell is partly crystallised if its cations' strongest Bragg peak is over half a perfect crystal's. Glassy ones have 0.15 to 0.4 of it, and some lie between.", "The hybrid's gaps of these glasses can miss those of real films by about 2 eV either way. Silica's is 9.9 eV against a measured 8.9 (Afanas'ev and Stesmans, 2000), and MgO's barriers on GaN are 2.3 eV for holes and 0.1 for electrons, against a measured 1.2 and 2.8 (Supardan and colleagues, 2019)."], "against_photoemission": "This very pair wasn't compared. In the check's Al₂O₃ on GaN, the insulator's conduction edge over the channel's valence edge is 0.13 eV above the median of 3 series of measurements (whose values span 0.8 eV), and the barrier for holes is within 0.1 eV of the median of 2 series of measurements (whose values span 0.8 eV). Nitrogen moves the valence edge, and this design may miss by another amount.", "quench_ps": 13.8, "partly_crystallised": false, "strongest_bragg_peak_of_the_cations": 0.206, "barriers_ev": {"electrons": 1.764, "holes": 0.162}, "r2scan_gap_at_one_k_point_ev": 0.025, "largest_force_left_ev_angstrom": 0.09, "structure_from_learned_potential": {"lattice_angstrom": [[9.567, 5.524, 0.0], [-9.567, 5.524, 0.0], [0.0, 0.0, 48.156]], "sites_fractional": [["Ga", 0.9942, 0.4956, 0.5815], ["Ga", 0.1622, 0.8304, 0.5809], ["Ga", 0.9956, 0.995, 0.5799], ["Ga", 0.1635, 0.3404, 0.5786], ["Ga", 0.3315, 0.66, 0.5858], ["Ga", 0.3345, 0.1689, 0.5804], ["Ga", 0.4913, 0.4978, 0.5785], ["Ga", 0.6643, 0.838, 0.5826], ["Ga", 0.4901, 0.9962, 0.5852], ["Ga", 0.6666, 0.3372, 0.58], ["Ga", 0.8342, 0.6672, 0.5826], ["Ga", 0.8357, 0.171, 0.5819], ["N", 0.1668, 0.6638, 0.5717], ["N", 0.3305, 0.9989, 0.5693], ["N", 0.1645, 0.1682, 0.5707], ["N", 0.3315, 0.5054, 0.5667], ["N", 0.4936, 0.8322, 0.5715], ["N", 0.4987, 0.3337, 0.5674], ["N", 0.665, 0.6689, 0.5715], ["N", 0.8301, 0.0015, 0.5689], ["N", 0.6611, 0.1628, 0.5722], ["N", 0.8323, 0.5026, 0.5679], ["N", 0.9978, 0.8305, 0.5678], ["N", 0.9934, 0.3321, 0.5668], ["Ga", 0.1674, 0.6657, 0.5292], ["Ga", 0.3336, 0.9996, 0.5283], ["Ga", 0.1666, 0.1669, 0.5283], ["Ga", 0.3332, 0.5019, 0.5271], ["Ga", 0.4983, 0.8327, 0.5294], ["Ga", 0.5, 0.3332, 0.5272], ["Ga", 0.6676, 0.6677, 0.5288], ["Ga", 0.8326, 0.0003, 0.5281], ["Ga", 0.6657, 0.1654, 0.5291], ["Ga", 0.8338, 0.5009, 0.5278], ["Ga", 0.9996, 0.8323, 0.5276], ["Ga", 0.9985, 0.3332, 0.5272], ["N", 0.0, 0.5, 0.5154], ["N", 0.1667, 0.8333, 0.5154], ["N", 0.0, 0.0, 0.5154], ["N", 0.1667, 0.3333, 0.5154], ["N", 0.3333, 0.6667, 0.5154], ["N", 0.3333, 0.1667, 0.5154], ["N", 0.5, 0.5, 0.5154], ["N", 0.6667, 0.8333, 0.5154], ["N", 0.5, 0.0, 0.5154], ["N", 0.6667, 0.3333, 0.5154], ["N", 0.8333, 0.6667, 0.5154], ["N", 0.8333, 0.1667, 0.5154], ["Ga", 0.0, 0.5, 0.4748], ["Ga", 0.1667, 0.8333, 0.4748], ["Ga", 0.0, 0.0, 0.4748], ["Ga", 0.1667, 0.3333, 0.4748], ["Ga", 0.3333, 0.6667, 0.4748], ["Ga", 0.3333, 0.1667, 0.4748], ["Ga", 0.5, 0.5, 0.4748], ["Ga", 0.6667, 0.8333, 0.4748], ["Ga", 0.5, 0.0, 0.4748], ["Ga", 0.6667, 0.3333, 0.4748], ["Ga", 0.8333, 0.6667, 0.4748], ["Ga", 0.8333, 0.1667, 0.4748], ["N", 0.1667, 0.6667, 0.4615], ["N", 0.3333, 1.0, 0.4615], ["N", 0.1667, 0.1667, 0.4615], ["N", 0.3333, 0.5, 0.4615], ["N", 0.5, 0.8333, 0.4615], ["N", 0.5, 0.3333, 0.4615], ["N", 0.6667, 0.6667, 0.4615], ["N", 0.8333, 1.0, 0.4615], ["N", 0.6667, 0.1667, 0.4615], ["N", 0.8333, 0.5, 0.4615], ["N", 0.0, 0.8333, 0.4615], ["N", 1.0, 0.3333, 0.4615], ["Ga", 0.1667, 0.6667, 0.4208], ["Ga", 0.3333, 1.0, 0.4208], ["Ga", 0.1667, 0.1667, 0.4208], ["Ga", 0.3333, 0.5, 0.4208], ["Ga", 0.5, 0.8333, 0.4208], ["Ga", 0.5, 0.3333, 0.4208], ["Ga", 0.6667, 0.6667, 0.4208], ["Ga", 0.8333, 1.0, 0.4208], ["Ga", 0.6667, 0.1667, 0.4208], ["Ga", 0.8333, 0.5, 0.4208], ["Ga", 0.0, 0.8333, 0.4208], ["Ga", 1.0, 0.3333, 0.4208], ["N", 0.0, 0.5, 0.4076], ["N", 0.1667, 0.8333, 0.4076], ["N", 0.0, 0.0, 0.4076], ["N", 0.1667, 0.3333, 0.4076], ["N", 0.3333, 0.6667, 0.4076], ["N", 0.3333, 0.1667, 0.4076], ["N", 0.5, 0.5, 0.4076], ["N", 0.6667, 0.8333, 0.4076], ["N", 0.5, 0.0, 0.4076], ["N", 0.6667, 0.3333, 0.4076], ["N", 0.8333, 0.6667, 0.4076], ["N", 0.8333, 0.1667, 0.4076], ["Ga", 0.0, 0.5, 0.3669], ["Ga", 0.1667, 0.8333, 0.3669], ["Ga", 0.0, 0.0, 0.3669], ["Ga", 0.1667, 0.3333, 0.3669], ["Ga", 0.3333, 0.6667, 0.3669], ["Ga", 0.3333, 0.1667, 0.3669], ["Ga", 0.5, 0.5, 0.3669], ["Ga", 0.6667, 0.8333, 0.3669], ["Ga", 0.5, 0.0, 0.3669], ["Ga", 0.6667, 0.3333, 0.3669], ["Ga", 0.8333, 0.6667, 0.3669], ["Ga", 0.8333, 0.1667, 0.3669], ["N", 0.1667, 0.6667, 0.3536], ["N", 0.3333, 1.0, 0.3536], ["N", 0.1667, 0.1667, 0.3536], ["N", 0.3333, 0.5, 0.3536], ["N", 0.5, 0.8333, 0.3536], ["N", 0.5, 0.3333, 0.3536], ["N", 0.6667, 0.6667, 0.3536], ["N", 0.8333, 1.0, 0.3536], ["N", 0.6667, 0.1667, 0.3536], ["N", 0.8333, 0.5, 0.3536], ["N", 0.0, 0.8333, 0.3536], ["N", 1.0, 0.3333, 0.3536], ["H", 0.3333, 1.0, 0.3324], ["H", 0.1667, 0.1667, 0.3324], ["H", 0.3333, 0.5, 0.3324], ["H", 0.5, 0.8333, 0.3324], ["H", 0.6667, 0.6667, 0.3324], ["H", 0.6667, 0.1667, 0.3324], ["H", 0.8333, 0.5, 0.3324], ["H", 0.0, 0.8333, 0.3324], ["H", 1.0, 0.3333, 0.3324], ["Ga", 0.0217, 0.5202, 0.9958], ["Ga", 0.1827, 0.8457, 0.9998], ["Ga", 0.007, 0.0114, 0.0019], ["Ga", 0.1764, 0.3428, 0.0034], ["Ga", 0.3463, 0.6724, 0.9995], ["Ga", 0.3427, 0.1724, 0.0016], ["Ga", 0.5092, 0.5087, 0.002], ["Ga", 0.6747, 0.8459, 0.9952], ["Ga", 0.5096, 0.01, 0.9994], ["Ga", 0.6797, 0.3421, 0.0037], ["Ga", 0.8407, 0.6759, 0.0066], ["Ga", 0.8441, 0.1784, 0.0018], ["N", 0.1809, 0.6796, 0.0133], ["N", 0.3446, 0.0084, 0.0139], ["N", 0.1757, 0.1737, 0.0143], ["N", 0.3441, 0.5074, 0.0147], ["N", 0.511, 0.8436, 0.0117], ["N", 0.5103, 0.3411, 0.0142], ["N", 0.6752, 0.6805, 0.0125], ["N", 0.8383, 0.0069, 0.013], ["N", 0.6752, 0.1728, 0.014], ["N", 0.8489, 0.5116, 0.0122], ["N", 0.0112, 0.8433, 0.0115], ["N", 0.0089, 0.3474, 0.0126], ["Ga", 0.1685, 0.6678, 0.0536], ["Ga", 0.3352, 0.0007, 0.0544], ["Ga", 0.1682, 0.1678, 0.0549], ["Ga", 0.3346, 0.5017, 0.0549], ["Ga", 0.5015, 0.8346, 0.0531], ["Ga", 0.5004, 0.3338, 0.0548], ["Ga", 0.6661, 0.6691, 0.0545], ["Ga", 0.8324, 0.9998, 0.0539], ["Ga", 0.6668, 0.1658, 0.0547], ["Ga", 0.8365, 0.5004, 0.0546], ["Ga", 0.0037, 0.8363, 0.0547], ["Ga", 0.0009, 0.3358, 0.054], ["N", 0.0, 0.5, 0.0672], ["N", 0.1667, 0.8333, 0.0672], ["N", 0.0, 0.0, 0.0672], ["N", 0.1667, 0.3333, 0.0672], ["N", 0.3333, 0.6667, 0.0672], ["N", 0.3333, 0.1667, 0.0672], ["N", 0.5, 0.5, 0.0672], ["N", 0.6667, 0.8333, 0.0672], ["N", 0.5, 0.0, 0.0672], ["N", 0.6667, 0.3333, 0.0672], ["N", 0.8333, 0.6667, 0.0672], ["N", 0.8333, 0.1667, 0.0672], ["Ga", 0.0, 0.5, 0.1079], ["Ga", 0.1667, 0.8333, 0.1079], ["Ga", 0.0, 0.0, 0.1079], ["Ga", 0.1667, 0.3333, 0.1079], ["Ga", 0.3333, 0.6667, 0.1079], ["Ga", 0.3333, 0.1667, 0.1079], ["Ga", 0.5, 0.5, 0.1079], ["Ga", 0.6667, 0.8333, 0.1079], ["Ga", 0.5, 0.0, 0.1079], ["Ga", 0.6667, 0.3333, 0.1079], ["Ga", 0.8333, 0.6667, 0.1079], ["Ga", 0.8333, 0.1667, 0.1079], ["N", 0.1667, 0.6667, 0.1212], ["N", 0.3333, 1.0, 0.1212], ["N", 0.1667, 0.1667, 0.1212], ["N", 0.3333, 0.5, 0.1212], ["N", 0.5, 0.8333, 0.1212], ["N", 0.5, 0.3333, 0.1212], ["N", 0.6667, 0.6667, 0.1212], ["N", 0.8333, 1.0, 0.1212], ["N", 0.6667, 0.1667, 0.1212], ["N", 0.8333, 0.5, 0.1212], ["N", 0.0, 0.8333, 0.1212], ["N", 1.0, 0.3333, 0.1212], ["Ga", 0.1667, 0.6667, 0.1618], ["Ga", 0.3333, 1.0, 0.1618], ["Ga", 0.1667, 0.1667, 0.1618], ["Ga", 0.3333, 0.5, 0.1618], ["Ga", 0.5, 0.8333, 0.1618], ["Ga", 0.5, 0.3333, 0.1618], ["Ga", 0.6667, 0.6667, 0.1618], ["Ga", 0.8333, 1.0, 0.1618], ["Ga", 0.6667, 0.1667, 0.1618], ["Ga", 0.8333, 0.5, 0.1618], ["Ga", 0.0, 0.8333, 0.1618], ["Ga", 1.0, 0.3333, 0.1618], ["N", 0.0, 0.5, 0.1751], ["N", 0.1667, 0.8333, 0.1751], ["N", 0.0, 0.0, 0.1751], ["N", 0.1667, 0.3333, 0.1751], ["N", 0.3333, 0.6667, 0.1751], ["N", 0.3333, 0.1667, 0.1751], ["N", 0.5, 0.5, 0.1751], ["N", 0.6667, 0.8333, 0.1751], ["N", 0.5, 0.0, 0.1751], ["N", 0.6667, 0.3333, 0.1751], ["N", 0.8333, 0.6667, 0.1751], ["N", 0.8333, 0.1667, 0.1751], ["Ga", 0.0, 0.5, 0.2157], ["Ga", 0.1667, 0.8333, 0.2157], ["Ga", 0.0, 0.0, 0.2157], ["Ga", 0.1667, 0.3333, 0.2157], ["Ga", 0.3333, 0.6667, 0.2157], ["Ga", 0.3333, 0.1667, 0.2157], ["Ga", 0.5, 0.5, 0.2157], ["Ga", 0.6667, 0.8333, 0.2157], ["Ga", 0.5, 0.0, 0.2157], ["Ga", 0.6667, 0.3333, 0.2157], ["Ga", 0.8333, 0.6667, 0.2157], ["Ga", 0.8333, 0.1667, 0.2157], ["N", 0.1667, 0.6667, 0.229], ["N", 0.3333, 1.0, 0.229], ["N", 0.1667, 0.1667, 0.229], ["N", 0.3333, 0.5, 0.229], ["N", 0.5, 0.8333, 0.229], ["N", 0.5, 0.3333, 0.229], ["N", 0.6667, 0.6667, 0.229], ["N", 0.8333, 1.0, 0.229], ["N", 0.6667, 0.1667, 0.229], ["N", 0.8333, 0.5, 0.229], ["N", 0.0, 0.8333, 0.229], ["N", 1.0, 0.3333, 0.229], ["H", 0.3333, 1.0, 0.2502], ["H", 0.1667, 0.1667, 0.2502], ["H", 0.3333, 0.5, 0.2502], ["H", 0.5, 0.8333, 0.2502], ["H", 0.6667, 0.6667, 0.2502], ["H", 0.6667, 0.1667, 0.2502], ["H", 0.8333, 0.5, 0.2502], ["H", 0.0, 0.8333, 0.2502], ["H", 1.0, 0.3333, 0.2502], ["O", 0.4374, 0.9531, 0.6266], ["Al", 0.3151, 0.1498, 0.8035], ["Al", 0.3312, 0.7553, 0.8812], ["Al", 0.0869, 0.1634, 0.7794], ["N", 0.9889, 0.2548, 0.7655], ["O", 0.6762, 0.3317, 0.9642], ["N", 0.3664, 0.8169, 0.9172], ["O", 0.7925, 0.6854, 0.9316], ["Al", 0.8805, 0.254, 0.7967], ["Al", 0.3021, 0.4605, 0.6355], ["O", 0.1615, 0.4242, 0.6125], ["O", 0.9492, 0.7312, 0.8496], ["N", 0.2713, 0.572, 0.7598], ["O", 0.5624, 0.8522, 0.6736], ["Sr", 0.8818, 0.5285, 0.926], ["Al", 0.7045, 0.6656, 0.7324], ["N", 0.0914, 0.0199, 0.8651], ["O", 0.9377, 0.4477, 0.6185], ["N", 0.0695, 0.5568, 0.9572], ["Sr", 0.8745, 0.2831, 0.8651], ["N", 0.0245, 0.1485, 0.8164], ["O", 0.734, 0.255, 0.9136], ["Sr", 0.7035, 0.722, 0.6684], ["O", 0.9487, 0.7653, 0.6693], ["Al", 0.0825, 0.1169, 0.6721], ["Sr", 0.8272, 0.885, 0.8379], ["Al", 0.1855, 0.483, 0.9474], ["N", 0.5579, 0.3888, 0.9175], ["O", 0.5235, 0.0506, 0.9589], ["Al", 0.6354, 0.3103, 0.8927], ["N", 0.4521, 0.0781, 0.7445], ["N", 0.2073, 0.9556, 0.8126], ["Al", 0.8241, 0.4958, 0.6345], ["N", 0.0637, 0.9978, 0.7646], ["Al", 0.2359, 0.4395, 0.8828], ["O", 0.492, 0.1825, 0.801], ["Al", 0.0008, 0.5705, 0.8016], ["N", 0.6878, 0.4846, 0.8203], ["O", 0.1971, 0.8095, 0.7607], ["O", 0.014, 0.0556, 0.9635], ["N", 0.8779, 0.0028, 0.9111], ["Al", 0.3641, 0.0251, 0.9409], ["O", 0.7724, 0.3458, 0.7242], ["N", 0.3445, 0.1754, 0.9614], ["Sr", 0.3028, 0.1845, 0.7287], ["N", 0.8997, 0.1406, 0.8232], ["Al", 0.4967, 0.346, 0.6299], ["Al", 0.8571, 0.042, 0.9477], ["O", 0.7888, 0.4409, 0.67], ["Sr", 0.4315, 0.5198, 0.8109], ["O", 0.9489, 0.6988, 0.7929], ["Al", 0.5215, 0.0656, 0.7787], ["O", 0.1825, 0.9057, 0.7099], ["O", 0.6683, 0.8859, 0.6219], ["O", 0.1656, 0.0245, 0.6551], ["N", 0.5663, 0.6882, 0.913], ["Al", 0.959, 0.978, 0.7347], ["Al", 0.5182, 0.329, 0.954], ["Al", 0.2387, 0.7291, 0.9471], ["O", 0.9575, 0.6043, 0.7141], ["O", 0.9744, 0.5006, 0.7664], ["O", 0.9459, 0.9438, 0.6169], ["N", 0.4449, 0.8833, 0.7924], ["Al", 0.3107, 0.8611, 0.8201], ["Al", 0.2969, 0.0058, 0.6354], ["O", 0.5383, 0.4441, 0.6593], ["Al", 0.6086, 0.566, 0.931], ["Al", 0.5003, 0.838, 0.6396], ["Al", 0.1531, 0.4203, 0.6885], ["Al", 0.2862, 0.7267, 0.7768], ["Al", 0.9186, 0.4465, 0.6952], ["O", 0.7418, 0.5634, 0.757], ["O", 0.0383, 0.4041, 0.7164], ["N", 0.5836, 0.7462, 0.7328], ["Al", 0.7581, 0.6211, 0.7929], ["O", 0.1945, 0.1978, 0.9164], ["O", 0.7157, 0.1613, 0.7762], ["N", 0.3509, 0.6147, 0.8654], ["N", 0.2987, 0.8765, 0.8586], ["O", 0.8307, 0.1769, 0.9616], ["O", 0.1573, 0.4588, 0.9119], ["Al", 0.0959, 0.8686, 0.7813], ["O", 0.6608, 0.6513, 0.8609], ["O", 0.7859, 0.4667, 0.8782], ["O", 0.3265, 0.2573, 0.8323], ["N", 0.6801, 0.7327, 0.7935], ["O", 0.1015, 0.2703, 0.87], ["N", 0.686, 0.8739, 0.9553], ["Al", 0.5836, 0.3017, 0.8284], ["Al", 0.7765, 0.5825, 0.8537], ["Al", 0.3812, 0.6418, 0.7287], ["O", 0.3935, 0.8134, 0.7205], ["O", 0.3842, 0.6603, 0.6266], ["O", 0.6578, 0.553, 0.7053], ["Al", 0.755, 0.8201, 0.9222], ["O", 0.6611, 0.3803, 0.6175], ["O", 0.8882, 0.1811, 0.6207], ["Al", 0.3742, 0.2696, 0.904], ["O", 0.0298, 0.4481, 0.6676], ["Al", 0.8542, 0.5079, 0.7434], ["N", 0.3915, 0.1096, 0.9064], ["O", 0.0692, 0.1044, 0.7093], ["Al", 0.1518, 0.1793, 0.845], ["O", 0.5363, 0.4929, 0.9642], ["O", 0.3205, 0.5332, 0.6998], ["O", 0.1573, 0.8573, 0.6192], ["O", 0.4159, 0.4309, 0.6141], ["O", 0.3837, 0.171, 0.6191], ["O", 0.8989, 0.014, 0.6656], ["N", 0.5737, 0.2057, 0.8596], ["Al", 0.69, 0.1918, 0.9475], ["Al", 0.307, 0.905, 0.7321], ["Al", 0.4948, 0.7711, 0.9368], ["N", 0.1626, 0.3105, 0.6597], ["Al", 0.5992, 0.1836, 0.7211], ["O", 0.9223, 0.4028, 0.8175], ["Al", 0.0476, 0.0942, 0.8943], ["O", 0.276, 0.2498, 0.7791], ["O", 0.5222, 0.2401, 0.6966], ["O", 0.3821, 0.4101, 0.8835], ["Al", 0.0881, 0.4381, 0.7522], ["Al", 0.0156, 0.3518, 0.6362], ["O", 0.8073, 0.9798, 0.7511], ["N", 0.3493, 0.6546, 0.9604], ["Al", 0.0095, 0.7784, 0.703], ["O", 0.1865, 0.3403, 0.964], ["Al", 0.5727, 0.8884, 0.7094], ["Al", 0.0122, 0.85, 0.6378], ["Al", 0.8452, 0.0128, 0.6325], ["Al", 0.6574, 0.8327, 0.7677], ["Al", 0.8112, 0.1407, 0.7473], ["Al", 0.4175, 0.0525, 0.8737], ["O", 0.8766, 0.8049, 0.7212], ["O", 0.183, 0.6794, 0.8088], ["O", 0.2278, 0.8735, 0.9604], ["O", 0.8643, 0.6654, 0.6214], ["Al", 0.6253, 0.4109, 0.6854], ["Al", 0.1855, 0.1868, 0.9527], ["Al", 0.5052, 0.6039, 0.8792], ["Al", 0.1181, 0.8856, 0.8494], ["O", 0.6815, 0.0741, 0.7184]]}, "structure_after_r2scan": {"lattice_angstrom": [[9.567, 5.524, 0.0], [-9.567, 5.524, 0.0], [0.0, 0.0, 48.156]], "sites_fractional": [["Ga", 0.9906, 0.4898, 0.5822], ["Ga", 0.1589, 0.8254, 0.5813], ["Ga", 0.9921, 0.9894, 0.5804], ["Ga", 0.1604, 0.3354, 0.5792], ["Ga", 0.328, 0.6546, 0.5863], ["Ga", 0.3307, 0.1626, 0.5809], ["Ga", 0.4876, 0.4923, 0.5795], ["Ga", 0.66, 0.8322, 0.5828], ["Ga", 0.4869, 0.9907, 0.5859], ["Ga", 0.6635, 0.3326, 0.5803], ["Ga", 0.831, 0.6617, 0.5829], ["Ga", 0.8321, 0.1651, 0.5822], ["N", 0.1631, 0.6583, 0.5718], ["N", 0.3277, 0.9938, 0.5694], ["N", 0.1613, 0.1632, 0.5709], ["N", 0.3284, 0.5004, 0.567], ["N", 0.4901, 0.8273, 0.5714], ["N", 0.4948, 0.3285, 0.5676], ["N", 0.6613, 0.6634, 0.5716], ["N", 0.8269, 0.9961, 0.569], ["N", 0.6583, 0.1584, 0.5723], ["N", 0.8296, 0.4977, 0.568], ["N", 0.9947, 0.8257, 0.5678], ["N", 0.9904, 0.3271, 0.5671], ["Ga", 0.1669, 0.665, 0.5295], ["Ga", 0.3334, 0.999, 0.5286], ["Ga", 0.1662, 0.1663, 0.5286], ["Ga", 0.333, 0.5016, 0.5274], ["Ga", 0.4978, 0.8323, 0.5296], ["Ga", 0.4996, 0.3328, 0.5275], ["Ga", 0.667, 0.667, 0.5291], ["Ga", 0.8322, 0.9998, 0.5283], ["Ga", 0.6652, 0.1647, 0.5294], ["Ga", 0.8336, 0.5005, 0.528], ["Ga", 0.9994, 0.8318, 0.5278], ["Ga", 0.9982, 0.3328, 0.5275], ["N", 0.0, 0.5, 0.5154], ["N", 0.1667, 0.8333, 0.5154], ["N", 0.0, 0.0, 0.5154], ["N", 0.1667, 0.3333, 0.5154], ["N", 0.3333, 0.6667, 0.5154], ["N", 0.3333, 0.1667, 0.5154], ["N", 0.5, 0.5, 0.5154], ["N", 0.6667, 0.8333, 0.5154], ["N", 0.5, 0.0, 0.5154], ["N", 0.6667, 0.3333, 0.5154], ["N", 0.8333, 0.6667, 0.5154], ["N", 0.8333, 0.1667, 0.5154], ["Ga", 0.0, 0.5, 0.4748], ["Ga", 0.1667, 0.8333, 0.4748], ["Ga", 0.0, 0.0, 0.4748], ["Ga", 0.1667, 0.3333, 0.4748], ["Ga", 0.3333, 0.6667, 0.4748], ["Ga", 0.3333, 0.1667, 0.4748], ["Ga", 0.5, 0.5, 0.4748], ["Ga", 0.6667, 0.8333, 0.4748], ["Ga", 0.5, 0.0, 0.4748], ["Ga", 0.6667, 0.3333, 0.4748], ["Ga", 0.8333, 0.6667, 0.4748], ["Ga", 0.8333, 0.1667, 0.4748], ["N", 0.1667, 0.6667, 0.4615], ["N", 0.3333, 1.0, 0.4615], ["N", 0.1667, 0.1667, 0.4615], ["N", 0.3333, 0.5, 0.4615], ["N", 0.5, 0.8333, 0.4615], ["N", 0.5, 0.3333, 0.4615], ["N", 0.6667, 0.6667, 0.4615], ["N", 0.8333, 1.0, 0.4615], ["N", 0.6667, 0.1667, 0.4615], ["N", 0.8333, 0.5, 0.4615], ["N", 0.0, 0.8333, 0.4615], ["N", 1.0, 0.3333, 0.4615], ["Ga", 0.1667, 0.6667, 0.4208], ["Ga", 0.3333, 1.0, 0.4208], ["Ga", 0.1667, 0.1667, 0.4208], ["Ga", 0.3333, 0.5, 0.4208], ["Ga", 0.5, 0.8333, 0.4208], ["Ga", 0.5, 0.3333, 0.4208], ["Ga", 0.6667, 0.6667, 0.4208], ["Ga", 0.8333, 1.0, 0.4208], ["Ga", 0.6667, 0.1667, 0.4208], ["Ga", 0.8333, 0.5, 0.4208], ["Ga", 0.0, 0.8333, 0.4208], ["Ga", 1.0, 0.3333, 0.4208], ["N", 0.0, 0.5, 0.4076], ["N", 0.1667, 0.8333, 0.4076], ["N", 0.0, 0.0, 0.4076], ["N", 0.1667, 0.3333, 0.4076], ["N", 0.3333, 0.6667, 0.4076], ["N", 0.3333, 0.1667, 0.4076], ["N", 0.5, 0.5, 0.4076], ["N", 0.6667, 0.8333, 0.4076], ["N", 0.5, 0.0, 0.4076], ["N", 0.6667, 0.3333, 0.4076], ["N", 0.8333, 0.6667, 0.4076], ["N", 0.8333, 0.1667, 0.4076], ["Ga", 0.0, 0.5, 0.3669], ["Ga", 0.1667, 0.8333, 0.3669], ["Ga", 0.0, 0.0, 0.3669], ["Ga", 0.1667, 0.3333, 0.3669], ["Ga", 0.3333, 0.6667, 0.3669], ["Ga", 0.3333, 0.1667, 0.3669], ["Ga", 0.5, 0.5, 0.3669], ["Ga", 0.6667, 0.8333, 0.3669], ["Ga", 0.5, 0.0, 0.3669], ["Ga", 0.6667, 0.3333, 0.3669], ["Ga", 0.8333, 0.6667, 0.3669], ["Ga", 0.8333, 0.1667, 0.3669], ["N", 0.1667, 0.6667, 0.3536], ["N", 0.3333, 1.0, 0.3536], ["N", 0.1667, 0.1667, 0.3536], ["N", 0.3333, 0.5, 0.3536], ["N", 0.5, 0.8333, 0.3536], ["N", 0.5, 0.3333, 0.3536], ["N", 0.6667, 0.6667, 0.3536], ["N", 0.8333, 1.0, 0.3536], ["N", 0.6667, 0.1667, 0.3536], ["N", 0.8333, 0.5, 0.3536], ["N", 0.0, 0.8333, 0.3536], ["N", 1.0, 0.3333, 0.3536], ["H", 0.3333, 1.0, 0.3324], ["H", 0.1667, 0.1667, 0.3324], ["H", 0.3333, 0.5, 0.3324], ["H", 0.5, 0.8333, 0.3324], ["H", 0.6667, 0.6667, 0.3324], ["H", 0.6667, 0.1667, 0.3324], ["H", 0.8333, 0.5, 0.3324], ["H", 0.0, 0.8333, 0.3324], ["H", 1.0, 0.3333, 0.3324], ["Ga", 0.0143, 0.5151, 0.9961], ["Ga", 0.1759, 0.8401, 0.0005], ["Ga", 0.0011, 0.0043, 0.0021], ["Ga", 0.1722, 0.3384, 0.0035], ["Ga", 0.3407, 0.667, 0.9996], ["Ga", 0.3371, 0.168, 0.0023], ["Ga", 0.5073, 0.506, 0.0014], ["Ga", 0.6689, 0.8374, 0.9951], ["Ga", 0.5044, 0.0048, 0.9997], ["Ga", 0.6766, 0.3389, 0.0034], ["Ga", 0.8384, 0.6715, 0.9972], ["Ga", 0.839, 0.1727, 0.0014], ["N", 0.1762, 0.6745, 0.0136], ["N", 0.3406, 0.0041, 0.0143], ["N", 0.1702, 0.1696, 0.0147], ["N", 0.3404, 0.5025, 0.0147], ["N", 0.5061, 0.8388, 0.0119], ["N", 0.5065, 0.3372, 0.0142], ["N", 0.6725, 0.6756, 0.0123], ["N", 0.833, 0.0021, 0.0131], ["N", 0.6709, 0.1682, 0.014], ["N", 0.8444, 0.5065, 0.0126], ["N", 0.0075, 0.8395, 0.0124], ["N", 0.0043, 0.3414, 0.0127], ["Ga", 0.1677, 0.6671, 0.0536], ["Ga", 0.3343, 0.9997, 0.0544], ["Ga", 0.167, 0.1668, 0.0549], ["Ga", 0.3349, 0.5012, 0.0547], ["Ga", 0.5013, 0.8339, 0.0529], ["Ga", 0.5006, 0.3341, 0.0546], ["Ga", 0.6682, 0.6691, 0.0531], ["Ga", 0.8317, 0.999, 0.0537], ["Ga", 0.6666, 0.166, 0.0544], ["Ga", 0.8364, 0.5022, 0.0535], ["Ga", 0.0008, 0.8333, 0.0536], ["Ga", 0.9999, 0.3354, 0.0537], ["N", 0.0, 0.5, 0.0672], ["N", 0.1667, 0.8333, 0.0672], ["N", 0.0, 0.0, 0.0672], ["N", 0.1667, 0.3333, 0.0672], ["N", 0.3333, 0.6667, 0.0672], ["N", 0.3333, 0.1667, 0.0672], ["N", 0.5, 0.5, 0.0672], ["N", 0.6667, 0.8333, 0.0672], ["N", 0.5, 0.0, 0.0672], ["N", 0.6667, 0.3333, 0.0672], ["N", 0.8333, 0.6667, 0.0672], ["N", 0.8333, 0.1667, 0.0672], ["Ga", 0.0, 0.5, 0.1079], ["Ga", 0.1667, 0.8333, 0.1079], ["Ga", 0.0, 0.0, 0.1079], ["Ga", 0.1667, 0.3333, 0.1079], ["Ga", 0.3333, 0.6667, 0.1079], ["Ga", 0.3333, 0.1667, 0.1079], ["Ga", 0.5, 0.5, 0.1079], ["Ga", 0.6667, 0.8333, 0.1079], ["Ga", 0.5, 0.0, 0.1079], ["Ga", 0.6667, 0.3333, 0.1079], ["Ga", 0.8333, 0.6667, 0.1079], ["Ga", 0.8333, 0.1667, 0.1079], ["N", 0.1667, 0.6667, 0.1212], ["N", 0.3333, 1.0, 0.1212], ["N", 0.1667, 0.1667, 0.1212], ["N", 0.3333, 0.5, 0.1212], ["N", 0.5, 0.8333, 0.1212], ["N", 0.5, 0.3333, 0.1212], ["N", 0.6667, 0.6667, 0.1212], ["N", 0.8333, 1.0, 0.1212], ["N", 0.6667, 0.1667, 0.1212], ["N", 0.8333, 0.5, 0.1212], ["N", 0.0, 0.8333, 0.1212], ["N", 1.0, 0.3333, 0.1212], ["Ga", 0.1667, 0.6667, 0.1618], ["Ga", 0.3333, 1.0, 0.1618], ["Ga", 0.1667, 0.1667, 0.1618], ["Ga", 0.3333, 0.5, 0.1618], ["Ga", 0.5, 0.8333, 0.1618], ["Ga", 0.5, 0.3333, 0.1618], ["Ga", 0.6667, 0.6667, 0.1618], ["Ga", 0.8333, 1.0, 0.1618], ["Ga", 0.6667, 0.1667, 0.1618], ["Ga", 0.8333, 0.5, 0.1618], ["Ga", 0.0, 0.8333, 0.1618], ["Ga", 1.0, 0.3333, 0.1618], ["N", 0.0, 0.5, 0.1751], ["N", 0.1667, 0.8333, 0.1751], ["N", 0.0, 0.0, 0.1751], ["N", 0.1667, 0.3333, 0.1751], ["N", 0.3333, 0.6667, 0.1751], ["N", 0.3333, 0.1667, 0.1751], ["N", 0.5, 0.5, 0.1751], ["N", 0.6667, 0.8333, 0.1751], ["N", 0.5, 0.0, 0.1751], ["N", 0.6667, 0.3333, 0.1751], ["N", 0.8333, 0.6667, 0.1751], ["N", 0.8333, 0.1667, 0.1751], ["Ga", 0.0, 0.5, 0.2157], ["Ga", 0.1667, 0.8333, 0.2157], ["Ga", 0.0, 0.0, 0.2157], ["Ga", 0.1667, 0.3333, 0.2157], ["Ga", 0.3333, 0.6667, 0.2157], ["Ga", 0.3333, 0.1667, 0.2157], ["Ga", 0.5, 0.5, 0.2157], ["Ga", 0.6667, 0.8333, 0.2157], ["Ga", 0.5, 0.0, 0.2157], ["Ga", 0.6667, 0.3333, 0.2157], ["Ga", 0.8333, 0.6667, 0.2157], ["Ga", 0.8333, 0.1667, 0.2157], ["N", 0.1667, 0.6667, 0.229], ["N", 0.3333, 1.0, 0.229], ["N", 0.1667, 0.1667, 0.229], ["N", 0.3333, 0.5, 0.229], ["N", 0.5, 0.8333, 0.229], ["N", 0.5, 0.3333, 0.229], ["N", 0.6667, 0.6667, 0.229], ["N", 0.8333, 1.0, 0.229], ["N", 0.6667, 0.1667, 0.229], ["N", 0.8333, 0.5, 0.229], ["N", 0.0, 0.8333, 0.229], ["N", 1.0, 0.3333, 0.229], ["H", 0.3333, 1.0, 0.2502], ["H", 0.1667, 0.1667, 0.2502], ["H", 0.3333, 0.5, 0.2502], ["H", 0.5, 0.8333, 0.2502], ["H", 0.6667, 0.6667, 0.2502], ["H", 0.6667, 0.1667, 0.2502], ["H", 0.8333, 0.5, 0.2502], ["H", 0.0, 0.8333, 0.2502], ["H", 1.0, 0.3333, 0.2502], ["O", 0.43, 0.943, 0.6273], ["Al", 0.2941, 0.1179, 0.8025], ["Al", 0.3147, 0.7358, 0.8813], ["Al", 0.0658, 0.1323, 0.7804], ["N", 0.9714, 0.2261, 0.7655], ["O", 0.6644, 0.3192, 0.9642], ["N", 0.3535, 0.7982, 0.917], ["O", 0.779, 0.6702, 0.9289], ["Al", 0.8678, 0.2214, 0.7984], ["Al", 0.2927, 0.4474, 0.6365], ["O", 0.1545, 0.4141, 0.6131], ["O", 0.9281, 0.716, 0.8498], ["N", 0.2557, 0.5465, 0.7597], ["O", 0.5505, 0.8355, 0.6737], ["Sr", 0.8736, 0.5176, 0.9254], ["Al", 0.6873, 0.6387, 0.7339], ["N", 0.0971, 0.0117, 0.8666], ["O", 0.93, 0.4362, 0.6188], ["N", 0.0614, 0.5468, 0.9576], ["Sr", 0.8537, 0.2531, 0.8631], ["N", 0.0184, 0.1283, 0.8169], ["O", 0.7177, 0.239, 0.9134], ["Sr", 0.6924, 0.7055, 0.6717], ["O", 0.9383, 0.7465, 0.6693], ["Al", 0.0699, 0.1, 0.6725], ["Sr", 0.8165, 0.8698, 0.8336], ["Al", 0.1758, 0.473, 0.9473], ["N", 0.5417, 0.3712, 0.9173], ["O", 0.5113, 0.0404, 0.9598], ["Al", 0.6228, 0.2975, 0.8923], ["N", 0.4355, 0.053, 0.7451], ["N", 0.185, 0.927, 0.8127], ["Al", 0.8175, 0.4857, 0.6351], ["N", 0.0445, 0.9677, 0.7642], ["Al", 0.2201, 0.4213, 0.8828], ["O", 0.4707, 0.1526, 0.8016], ["Al", 0.9837, 0.5421, 0.8012], ["N", 0.657, 0.4584, 0.8212], ["O", 0.1781, 0.7818, 0.7606], ["O", 0.0039, 0.0484, 0.9641], ["N", 0.8674, 0.9894, 0.911], ["Al", 0.349, 0.0162, 0.9429], ["O", 0.7548, 0.3235, 0.7233], ["N", 0.3328, 0.1664, 0.9626], ["Sr", 0.2841, 0.1569, 0.7299], ["N", 0.8717, 0.1055, 0.8249], ["Al", 0.489, 0.3348, 0.6304], ["Al", 0.8458, 0.029, 0.9473], ["O", 0.7748, 0.4233, 0.6699], ["Sr", 0.4196, 0.5078, 0.8115], ["O", 0.9276, 0.6676, 0.7932], ["Al", 0.5067, 0.0412, 0.7796], ["O", 0.1678, 0.8809, 0.7099], ["O", 0.6596, 0.8753, 0.6219], ["O", 0.1551, 0.0098, 0.6556], ["N", 0.5523, 0.6737, 0.9127], ["Al", 0.9427, 0.9528, 0.7343], ["Al", 0.5067, 0.3176, 0.9538], ["Al", 0.2291, 0.7186, 0.947], ["O", 0.9429, 0.581, 0.7143], ["O", 0.9612, 0.4764, 0.7658], ["O", 0.9394, 0.9334, 0.6171], ["N", 0.4238, 0.8569, 0.793], ["Al", 0.2905, 0.836, 0.8205], ["Al", 0.2894, 0.995, 0.6364], ["O", 0.525, 0.4257, 0.6604], ["Al", 0.5964, 0.551, 0.9297], ["Al", 0.4921, 0.8259, 0.6399], ["Al", 0.1365, 0.3987, 0.6887], ["Al", 0.2679, 0.7002, 0.7771], ["Al", 0.9019, 0.4233, 0.6954], ["O", 0.7233, 0.5311, 0.7572], ["O", 0.021, 0.3783, 0.7164], ["N", 0.5668, 0.7218, 0.7316], ["Al", 0.7356, 0.5873, 0.7931], ["O", 0.1812, 0.1885, 0.917], ["O", 0.6991, 0.1325, 0.7765], ["N", 0.3341, 0.5962, 0.8653], ["N", 0.2775, 0.8536, 0.8592], ["O", 0.8179, 0.164, 0.9616], ["O", 0.1467, 0.4475, 0.9121], ["Al", 0.0743, 0.8386, 0.7814], ["O", 0.6406, 0.6348, 0.8601], ["O", 0.7694, 0.4523, 0.8781], ["O", 0.3269, 0.2367, 0.8316], ["N", 0.6612, 0.7021, 0.7907], ["O", 0.0884, 0.2513, 0.8706], ["N", 0.6754, 0.8619, 0.955], ["Al", 0.531, 0.2763, 0.8303], ["Al", 0.755, 0.5641, 0.8533], ["Al", 0.3643, 0.6185, 0.7284], ["O", 0.377, 0.7898, 0.7206], ["O", 0.3767, 0.6494, 0.6267], ["O", 0.6399, 0.5264, 0.7066], ["Al", 0.7433, 0.8062, 0.9211], ["O", 0.6543, 0.374, 0.6176], ["O", 0.8801, 0.168, 0.6208], ["Al", 0.3577, 0.2503, 0.9036], ["O", 0.0141, 0.428, 0.6678], ["Al", 0.8395, 0.4824, 0.7434], ["N", 0.3633, 0.0861, 0.9086], ["O", 0.0537, 0.0822, 0.7093], ["Al", 0.1437, 0.1646, 0.8446], ["O", 0.5255, 0.4822, 0.9636], ["O", 0.3046, 0.5157, 0.6986], ["O", 0.151, 0.8484, 0.6194], ["O", 0.4084, 0.4209, 0.6147], ["O", 0.3754, 0.1599, 0.6197], ["O", 0.8862, 0.9945, 0.6658], ["N", 0.5397, 0.1868, 0.8615], ["Al", 0.6768, 0.1787, 0.9473], ["Al", 0.2907, 0.8806, 0.7327], ["Al", 0.4826, 0.7567, 0.9365], ["N", 0.1486, 0.293, 0.6595], ["Al", 0.5818, 0.1582, 0.7215], ["O", 0.9085, 0.3778, 0.8169], ["Al", 0.0377, 0.0822, 0.8939], ["O", 0.2558, 0.2183, 0.7786], ["O", 0.507, 0.2141, 0.6962], ["O", 0.3673, 0.3932, 0.8834], ["Al", 0.071, 0.4092, 0.7524], ["Al", 0.007, 0.3374, 0.6365], ["O", 0.7907, 0.9541, 0.7501], ["N", 0.3395, 0.6441, 0.9609], ["Al", 0.9948, 0.7545, 0.7032], ["O", 0.1787, 0.3325, 0.9645], ["Al", 0.556, 0.8664, 0.7096], ["Al", 0.0037, 0.8373, 0.6384], ["Al", 0.8359, 0.9988, 0.6328], ["Al", 0.6416, 0.8084, 0.7662], ["Al", 0.7954, 0.1157, 0.7479], ["Al", 0.3869, 0.0307, 0.8755], ["O", 0.8581, 0.7785, 0.7207], ["O", 0.1646, 0.6532, 0.8089], ["O", 0.2201, 0.8618, 0.9616], ["O", 0.8601, 0.6554, 0.6212], ["Al", 0.6103, 0.3872, 0.6863], ["Al", 0.1746, 0.1779, 0.9529], ["Al", 0.4884, 0.5876, 0.8789], ["Al", 0.0998, 0.8659, 0.8497], ["O", 0.665, 0.0507, 0.7187]]}, "definitions": "The barrier for holes is the channel's valence edge less the insulator's, and that for electrons is the insulator's conduction edge less the channel's. By our own rule, the glass's valence edge passes over one filled level for every 20 anions, which in oxides usually puts it 0.2 to 0.7 eV under the highest, and with nitrogen can put it further. Its conduction edge passes over up to as many empty levels that are spread over fewer than ten atoms.", "run_times": ["r²SCAN and HSE06 on the channel's crystal (4 atoms): 11 s on 16 vCPUs (Intel Xeon).", "melt, quench and vibrations of the glass with PET-MAD, 6 runs (131 atoms): 1,914 to 2,670 s each on 4 vCPUs (AMD EPYC).", "r²SCAN relaxation of the glass in the DFT code, 6 runs (131 atoms): 128 to 364 s each on 16 vCPUs (Intel Xeon).", "levels of the glass in the DFT code, once with HSE06 and twice with dielectric-dependent PBE0, 6 runs (131 atoms): 288 to 457 s each on 16 vCPUs (Intel Xeon).", "melt and quench of the insulator on the channel with PET-MAD, 10 runs (309 atoms): 590 to 2,014 s each on 16 vCPUs (AMD EPYC, Intel Xeon).", "r²SCAN relaxation of the stack in the DFT code, 10 runs (399 atoms): 454 to 1,066 s each on 16 vCPUs (Intel Xeon)."]}